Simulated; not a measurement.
{"formula": "VNi4Ga", "space_group": "C2/m", "property": "Bader charges", "method": {"name": "r²SCAN, with Bader's analysis of the density", "program": "our DFT code", "known_error": "In our tests on over 100 crystals, our DFT code's and VASP's mean charges of an element differed by 0.01 e in the median, and by about 0.3 e at most, in perchlorates, where our DFT code's match a calculation with all the electrons."}, "notes": ["A Bader charge is not an oxidation state: in a salt it's usually smaller, and in an alloy it also counts how the atoms share the space.", "Our own script averages the atoms' charges, and gives any maximum of the density on a bond between two like atoms of a non-metal or metalloid to those atoms.", "Electrons between the atoms, as in an electride, count as an atom's unless the density has a maximum there."], "values": {"mean_charges_e": {"V": 1.12, "Ni": -0.33, "Ga": 0.21}, "mean_basin_volumes_Å3": {"V": 9.2, "Ni": 11.7, "Ga": 11.8}}, "structure": {"cell": {"a": 8.09, "b": 3.383, "c": 5.216, "beta": 108.4}, "sites": [["V", "2a", 0, 0, 0], ["Ni", "4i", 0.3328, 0, 0.1574], ["Ni", "4i", 0.3381, 0, 0.673], ["Ga", "2c", 0, 0, 0.5]], "relaxed_in": "r²SCAN", "starting_structure": "a calculated one from the Alexandria database"}, "ground_state": {"method": "r²SCAN", "program": "our DFT code", "energy_above_hull_meV_per_atom": 47, "magnetic_order": "none"}, "run_times": {"this_property": ["Our DFT code, r²SCAN single point with Bader charges (6 atoms, 1,280 k-points): 33 s on 4 vCPUs (AMD EPYC)."]}}